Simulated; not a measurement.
{"formula": "TlPaTiO5", "space_group": "C2/c", "property": "effective masses", "method": {"name": "r²SCAN without spin–orbit coupling or phonons, as the bare bands' conductivity masses, averaged over each edge's carriers at 300 K", "program": "The DFT code and BoltzTraP2 26.3.1"}, "notes": ["A carrier's mass is the harmonic mean over directions.", "The distance to the next band is the least at one k-point, among the states within 0.1 eV of the edge.", "A density-of-states mass gives the effective density of states at 300 K, and can lie under the conductivity mass where a band isn't parabolic.", "Values are capped at 50 mₑ. A heavier mass is only rough, and the interpolation's noise can make it far too light.", "In reality an actinide's 5f bands are much changed by spin–orbit coupling and by correlation, which are left out, so the figures for any edge that is made of them are only a rough guide.", "The remaining notes are on the crystal's structure and ground state.", "Few compounds of Pa have been made, so a missing competing phase is likelier than usual.", "Where empty 5f levels set the gap, that in r²SCAN can be far narrower than a hybrid functional's, and we haven't tested it against measurement.", "With spin–orbit coupling a gap in r²SCAN is usually too narrow, so it needn't be nearer the real one than the gap without."], "caution": "Some of these results are doubtful; see the notes after them.", "values": {"electron_mass_mₑ": 30, "electron_masses_by_direction_mₑ": {"at 3° from [101]": 20, "at 2° from [10−1]": 32, "along b": "over 50"}, "electron_density_of_states_mass_mₑ": 15, "effective_density_of_conduction_states_at_300_K_per_cm3": 1.5e+21, "conduction_bottom_at": "Γ", "distance_to_the_next_conduction_band_eV": 0.0, "hole_mass_mₑ": 2.3, "hole_masses_by_direction_mₑ": {"at 15° from the normal to the bc plane": 1.4, "along b": 2.0, "at 15° from c": 13}, "hole_density_of_states_mass_mₑ": 4.3, "effective_density_of_valence_states_at_300_K_per_cm3": 2.2e+20, "valence_top_at": "Γ", "distance_to_the_next_valence_band_eV": 0.33}, "structure": {"cell": {"a": 7.589, "b": 9.993, "c": 8.116, "beta": 115.79}, "sites": [["Tl", "4e", 0, 0.3309, 0.25], ["Pa", "4a", 0, 0, 0], ["Ti", "4e", 0, 0.6883, 0.25], ["O", "4e", 0, 0.0636, 0.25], ["O", "8f", 0.0828, 0.2032, 0.6147], ["O", "8f", 0.1981, 0.4214, 0.8951]], "relaxed_in": "r²SCAN", "starting_structure": "a calculated one from the Alexandria database"}, "ground_state": {"method": "r²SCAN", "program": "dft", "energy_above_hull_meV_per_atom": 37, "magnetic_order": "none"}, "notes_on_the_results": {"notes": ["Electrons, whose edge lies at Γ: 19.8 mₑ at 3° from [101], 31.7 at 2° from [10−1] and 52 along b, with a harmonic mean of 29.7. Their density-of-states mass, with all bands and valleys, is 15.3 mₑ. At the edge's own wavevector, the next band lies 0.12 eV higher. Among the states within 0.1 eV of the edge, that vertical distance falls to zero.", "A check of the slopes at some points suggests that the interpolation makes the electrons about 8% too heavy."], "on_the_method": {"known_error": "We have no test on bands as narrow as its electrons', whose masses depend strongly on the functional, and whose real carriers often hop as small polarons."}}, "run_times": {"this_property": ["r²SCAN single point with band energies, 5 runs (16 atoms, 36 k-points): from 5 s (bands at 60 k-points) to 30 s (bands at 320 k-points) on 16 vCPUs, summing to 99 s.", "r²SCAN single point with band energies (16 atoms, 36 k-points, bands at 21 k-points): 21 s on 4 vCPUs (Intel Xeon).", "BoltzTraP2, band interpolation and Boltzmann transport (16 atoms, 10 bands, 597 irreducible k-points): 25 s on 4 vCPUs (Intel Xeon).", "Together these used 29 vCPU-minutes."]}}